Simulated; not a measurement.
{"formula": "MgIrB", "space_group": "P6_222", "property": "Bader charges", "method": {"name": "r²SCAN, with Bader's analysis of the density", "program": "our DFT code", "known_error": "In our tests on over 100 crystals, our DFT code's and VASP's mean charges of an element differed by 0.01 e in the median, and by about 0.3 e at most, in perchlorates, where our DFT code's match a calculation with all the electrons."}, "notes": ["A Bader charge is not an oxidation state: in a salt it's usually smaller, and in an alloy it also counts how the atoms share the space.", "Our own script averages the atoms' charges, and gives any maximum of the density on a bond between two like atoms of a non-metal or metalloid to those atoms.", "Electrons between the atoms, as in an electride, count as an atom's unless the density has a maximum there.", "The values leave out spin–orbit coupling."], "structure": {"cell": {"a": 5.273, "c": 9.432}, "sites": [["Mg", "3a", 0, 0, 0], ["Mg", "3d", 0.5, 0, 0.5], ["Ir", "6f", 0.5, 0, 0.2109], ["B", "6i", 0.397, 0.794, 0]], "relaxed_in": "r²SCAN", "starting_structure": "a calculated one from the Materials Project"}, "values": {"mean_charges_e": {"Mg": 1.63, "Ir": -1.41, "B": -0.22}, "mean_basin_volumes_Å3": {"Mg": 5.4, "Ir": 23.8, "B": 8.6}}, "ground_state": {"method": "r²SCAN", "program": "our DFT code", "energy_above_hull_meV_per_atom": 0, "magnetic_order": "none"}, "run_times": {"this_property": ["Our DFT code, r²SCAN single point with Bader charges (18 atoms, 600 k-points): 20 s on 16 vCPUs (AMD EPYC)."]}}